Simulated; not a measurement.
{"property": "adsorption energy", "adsorbate": "HF", "adsorbate_name": "hydrogen fluoride", "adsorbate_formula": "HF", "surface": "bare monoclinic ZrO₂(001)", "series": ["Adsorption of the hydrides of C, N, O and F on bare monoclinic ZrO₂(001), changing the element", "Adsorption of the hydrogen halides on bare monoclinic ZrO₂(001), changing the halogen", "Adsorption of HF on monoclinic ZrO₂(001), changing how the surface is ended"], "definition": "The energy of the slab with one adsorbate, less those of the relaxed clean slab and the free adsorbate, so that a negative one means binding. It has no zero-point, thermal or spin–orbit term.", "method": "Plane-wave PAW DFT, with a dipole correction and Gaussian smearing of 0.01 eV, extrapolated to none. r²SCAN+rVV10 relaxed the slabs at a cutoff of 570 eV with the Γ point. rev-vdW-DF2, RPBE-D3, HSE06-D3 and ωB97M-V are self-consistent single points on those structures, at 510 eV (570 for ωB97M-V). D3 is the dftd3 library's, with zero damping for RPBE and Becke–Johnson damping for HSE06. The free adsorbate is in a box, at Γ. The DFT code's cutoffs are the middle of a smooth edge, and its single points have its search for lower electronic states. The slab's runs have no spin, and that with the adsorbate was tested for a magnetic state.", "slab": "The slab was cut from the bulk crystal, with 4 trilayers, of which the lowest is held. Its back is bare and relaxed. Its cell has 64 O and 32 Zr, and one adsorbate on one side, which is 0.93 per nm².", "search": "The learned potential PET-MAD with D3 proposed poses from 80 starts and 24 further moves, and a second search proposed other sites for a product. DFT took a few steps in 15 trials, and went on to relax 6. The search was for the whole molecule, and didn't look for its reactions, whose products may lie much lower. Starts were put in contact, so a barrier may lie between the gas and a structure here.", "known_errors": "Against 25 measured energies of small molecules on bare MgO, TiO₂ and ZnO, r²SCAN+rVV10 passed our check. It missed them by 0.12 eV on average (20% of their mean), always binding too strongly, and changes between like cases by 0.08 eV (23%). The other methods' errors in the energies were 9% in rev-vdW-DF2, 17% in RPBE-D3, 24% in HSE06-D3 and 19% in ωB97M-V. None of those adsorbates split or took the slab's atoms, so this case counts as unchecked. In 76 adsorptions of molecules on silicon and, less often, its oxide and nitride, mostly weak ones, the mean differences from our values corrected to CCSD(T) were 8% (0.05 eV) for r²SCAN+rVV10, 10% for rev-vdW-DF2, 12% for ωB97M-V, 15% for RPBE-D3 and 17% for HSE06-D3. In 70 random cases, two searches that were at least as thorough as this one differed by over 0.05 eV in five (by up to 1.2 eV, or about 50%), and in a sixth only one of them found a minimum with the molecule whole. So a lower structure is missed in a few per cent or more. In 25 cases, 1.3 to 2 times the area moved the energy by 0.02 eV on average (1%), and 0.19 at most. In 27 cases on nine crystalline faces, a slab half as thick again moved it by 0.01 eV on average (1%) and 0.08 at most, but on rutile TiO₂(110) the thickness moved it by up to 0.3 eV (12%).", "notes": ["The energies here count from a higher, metastable form."], "outcome": "No start stayed whole when DFT relaxed it, even one that began with no bond to the surface, so there is no value for the whole adsorbate. The rest is for the lowest product of those starts or of the same at other sites, which needn't be the lowest that there is.", "energy_of_that_product_eV": {"r²SCAN+rVV10": -3.0, "rev-vdW-DF2": -2.71, "RPBE-D3": -2.45, "HSE06-D3": -3.05, "ωB97M-V": -3.09}, "agreement": "The 5 functionals agree on the sign. They span 0.64 eV, or 21% of r²SCAN+rVV10's value.", "in_r²SCAN+rVV10": {"geometry": {"about": "A bond here is a distance within 0.4 Å of the sum of two covalent radii, or 0.3 Å with H.", "binding": "It is split into F (bonded to the surface's Zr) and H (bonded to the surface's O). Within the adsorbate 1 F–H bond opened. Within the slab 1 Zr–O bond opened and 1 Zr–O bond formed.", "bonds_to_the_surface": {"adsorbate F to surface Zr (which had bonds to 5 O)": {"ang": [1.97], "bond_index_ICOBI": [0.7]}, "adsorbate H to surface O (which had bonds to 2 Zr)": {"ang": [0.97], "bond_index_ICOBI": [0.75]}}, "hydrogen_bonds_ang": [{"surface O–H···F": 1.95}], "height_of_its_lowest_F_over_the_outermost_O_ang": 0.59, "largest_move_in_the_slab_but_for_H_ang": {"O": 1.93}, "shortest_distance_to_its_periodic_images_ang": 8.32}, "rVV10's_term_within_the_whole_eV": -0.1, "bader_charges_e": {"net_on_the_adsorbate's_atoms": -0.11, "at_its_closest_bonds_before_and_after": {"adsorbate F": [-0.72, -0.76], "surface Zr (which had bonds to 5 O)": [2.61, 2.63], "adsorbate H": [0.72, 0.64], "surface O (which had bonds to 2 Zr)": [-1.3, -1.31]}}, "dipole_of_the_free_adsorbate_debye": 1.79, "shift_of_the_vacuum_level_on_adsorption_eV": 0.26, "other_relaxed_structures": [{"binding": "It is split into F (bonded to the surface's Zr) and H (bonded to the surface's O). Within the adsorbate 1 F–H bond opened. Within the slab 4 Zr–O bonds opened and 4 Zr–O bonds formed.", "energy_from_the_same_zero_eV": -2.97}], "structure": {"about": "In Å, from the slab's nearest atom, with z along the outward normal.", "cell_ang": [[10.255, 0.0, 0.0], [0.0, 10.464, 0.0], [0.0, 0.0, 27.0]], "adsorbate": ["F -2.64 0.52 0.43", "H -0.71 0.37 0.55"], "nearest_atoms_of_the_slab": ["O 0.00 0.00 0.00", "Zr -3.68 1.53 -0.91", "O 0.42 2.77 -0.10", "Zr -0.31 -1.61 -1.29", "Zr 1.53 1.28 -0.94", "O -4.29 -0.10 -2.04", "O -2.26 2.66 -1.69", "O -4.86 2.76 0.00", "O 1.04 -0.29 -2.32", "O -1.47 -0.42 -2.90", "O 0.62 -2.97 -0.15", "O -2.10 -2.50 -1.61", "O -4.72 -2.61 -0.09"]}}, "orbital_levels_from_the_vacuum_eV": {"about": "A thin slab's edges differ from a thick crystal's, and may be those of either face. An empty level within 1.2 eV of the vacuum is left out.", "r²SCAN+rVV10": {"clean_slab_over_the_whole_zone": {"highest_filled": -7.34, "lowest_empty": -3.36}, "free_adsorbate": {"highest_filled": -10.07}, "with_the_adsorbate_on_the_mesh": {"highest_filled": -7.57, "lowest_empty": -3.62, "shares_of_those_on_the_adsorbate": [0.0, 0.0]}}, "HSE06": {"clean_slab_over_the_whole_zone": {"highest_filled": -8.05, "lowest_empty": -2.99}, "free_adsorbate": {"highest_filled": -11.42}, "with_the_adsorbate_on_the_mesh": {"highest_filled": -8.3, "lowest_empty": -3.27, "shares_of_those_on_the_adsorbate": [0.0, 0.0]}}}, "runs_below": "They are those on the slab with its adsorbate, and any that ran out of memory. The references' had like inputs, and are left out with their warnings. The first steps were stopped after six on purpose, which the DFT code can call a failure.", "run_times": ["search for poses with the learned potential PET-MAD-S 1.6.0 and D3 (98 atoms): 430 s on 16 vCPUs (Intel Xeon).", "r²SCAN+rVV10 first steps from several poses in the DFT code, 4 runs (98 atoms): 177 to 380 s each on 8 vCPUs (AMD EPYC).", "r²SCAN+rVV10 relaxation, 6 runs (98 atoms): 90 to 328 s each on 8 vCPUs (AMD EPYC).", "relaxations with a learned potential, and not DFT (98 atoms): 43 s on one shared H100.", "r²SCAN+rVV10 single point, 2 runs (98 atoms): 156 to 211 s each on 8 vCPUs (AMD EPYC).", "rev-vdW-DF2 and RPBE single points (98 atoms): 38 s on 8 vCPUs (AMD EPYC).", "HSE06 single point (98 atoms): 13 s on one H200.", "ωB97M-V single point (98 atoms): 23 s on one H200."]}